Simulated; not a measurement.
{"formula": "NiTi2S4", "space_group": "C2/m", "property": "magnetic ground state among collinear orders", "method": {"name": "r²SCAN", "program": "dft", "known_error": "On metals of V to Ni other than oxides and halides in our tests, it told rightly whether a magnet has a net moment or is an antiferromagnet in 82 of 96, made strong magnets' net moments 14% too large on average, and gave moments to 13 of 22 that have no magnetic order."}, "notes": ["The moments are spins alone, and a site's is that within a sphere whose radius is about 0.4 of its atom's shortest bond.", "A label such as S1 counts that element's sites, in the structure's order.", "Moments that are too large can reverse the polarisation's sign, as they do in iron.", "The crystal lies 8 meV per atom above another structure of this formula, one built by analogy with a form of NiZr₂S₄, in space group Cm.", "A real form can lie above another if it is made at high pressure or temperature. DFT can also misrank two forms, as r²SCAN puts rutile above anatase, and hcp Co above bcc.", "In our tests r²SCAN made most magnetic metals' net moments too large, a few by over half. A weak moment can be several times too large, and even a large one may not be real.", "Without a U, r²SCAN can turn an insulating sulfide or selenide with moments into a metal, as r²SCAN did GaV₄S₈ in our tests, though most such metals had no gap in HSE06 either."], "caution": "Some of these results are doubtful; see the notes after them.", "values": {"magnetic_order": "ferrimagnetic", "kind_of_order_is_decided_in_this_method": true, "net_moment_μB_per_formula_unit": 0.18, "magnetisation_T": 0.018, "site_moments_μB": {"Ni": 0.85, "Ti": -0.33, "S1": 0.04, "S2": 0.07}, "spin_polarisation_at_fermi_level_percent": -55, "list_of_orders": [{"order": "the ground state's order (spins opposed in all of the Ni–Ti pairs at 2.92 Å, none of the Ti–Ti pairs at 3.35 Å, none of the Ni–Ni pairs at 3.41 Å, all of the Ni–Ti pairs at 4.35 Å, all at 4.40 Å, all at 4.49 Å, none of the Ni–Ni pairs at 5.90 Å and none at 6.61 Å)", "energy_meV_per_magnetic_atom": 0}, {"order": "spins opposed in all of the Ni–Ti pairs at 2.92 Å, all of the Ti–Ti pairs at 3.35 Å, none of the Ni–Ni pairs at 3.41 Å, none of the Ni–Ti pairs at 4.35 Å, all at 4.40 Å, all at 4.49 Å, all of the Ni–Ni pairs at 5.90 Å and half at 6.61 Å (0.2 μB on Ti)", "energy_meV_per_magnetic_atom": 8.2}, {"order": "spins opposed in none of the Ni–Ni pairs at 3.41 Å, all at 5.90 Å and half at 6.61 Å (0.1 μB on Ti)", "energy_meV_per_magnetic_atom": 48}]}, "structure": {"cell": {"a": 12.759, "b": 3.411, "c": 5.901, "beta": 117.47}, "sites": [["Ni", "2a", 0, 0, 0], ["Ti", "4i", 0.2575, 0, 0.2641], ["S", "4i", 0.1201, 0, 0.447], ["S", "4i", 0.3757, 0, 0.0382]], "relaxed_in": "r²SCAN", "starting_structure": "a calculated one from the Materials Project"}, "ground_state": {"method": "r²SCAN", "program": "dft", "energy_above_hull_meV_per_atom": 8}, "notes_on_the_results": {"notes": ["By their coarse meshes of k-points, the list's energies can be several meV off.", "The polarisation is averaged over about 0.1 eV, and is negative since it favours the minority spin.", "This is the lowest state found from 14 collinear starts. The list's distances and energies, per Ni, are from rougher runs with fewer k-points, on the structure relaxed from parallel spins. Some spins of a parallel start turned over by themselves, so there is no relaxed parallel state to compare with. The list leaves out further states, from +52 up."]}}